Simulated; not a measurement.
{"formula": "TlLaSnBr6", "space_group": "P-31c", "property": "refractive index and optical absorption", "method": {"name": "r²SCAN with spin–orbit coupling, by independent particles, with the shift that would give HSE06's gap without the coupling, and without excitons, local fields or phonons", "program": "dft", "known_error": "In our tests it missed 15 measured gaps of compounds of Tl, Pb or Bi by 0.4 eV on average, mostly too low, and eight refractive indices were 4% too high."}, "notes": ["Each transition is smeared by 0.1 eV, which limits how well an onset is placed.", "r²SCAN misplaces the f levels of La, so the transitions from or to them are unreliable.", "In our tests on five halides of Tl or Pb, HSE06's gap with the coupling was 0.4 to 1.0 eV narrower than the measured one.", "The remaining notes are on the crystal's structure and ground state.", "Without spin–orbit coupling, the gap in r²SCAN+rVV10 of a halide of Tl or Pb is typically about 10% too narrow.", "With spin–orbit coupling a gap in r²SCAN+rVV10 is usually too narrow, so it needn't be nearer the real one than the gap without."], "structure": {"cell": {"a": 7.663, "c": 13.475}, "sites": [["Tl", "2b", 0, 0, 0], ["La", "2c", "1/3", "2/3", 0.25], ["Sn", "2d", "2/3", "1/3", 0.25], ["Br", "12i", 0.0019, 0.3656, 0.1267]], "relaxed_in": "r²SCAN+rVV10", "starting_structure": "a calculated one from the Alexandria database"}, "values": {"refractive_index_at_long_wavelengths": 2.01, "electronic_permittivity": 4.02, "refractive_index_at_589_nm": 2.09, "refractive_index_at_589_nm_by_polarisation": {"across c": 2.11, "along c": 2.05}, "birefringence_at_long_wavelengths": 0.053, "birefringence_at_589_nm": 0.062, "abbe_number": 16, "onset_of_direct_absorption_at_1_per_μm_eV": 3.85, "onset_above_band_gap_eV": 0.19, "onset_of_direct_absorption_at_10_per_μm_eV": 4.14, "direct_absorption_at_589_nm_per_μm": 0, "efficiency_of_an_ideal_solar_cell_0.5_μm_thick_by_direct_absorption_percent": 0.2}, "ground_state": {"method": "r²SCAN+rVV10", "program": "dft", "energy_above_hull_meV_per_atom": 81, "magnetic_order": "none"}, "notes_on_the_results": {"notes": ["Every transition is moved up by 0.74 eV, which without the coupling would make the least direct gap 3.85 eV, as in HSE06. The coupling narrows r²SCAN's least direct gap by 0.12 eV, to 2.99 eV, which the shift makes 3.73 eV. It narrows r²SCAN's band gap by 0.13 eV, and the same change turns the 3.79 eV in HSE06 into 3.66 eV.", "The polarisations' onsets lie close together: their spread, from where one reaches 1 per μm to where all do, is 0.05 eV.", "Up to 11 eV, the mean ε₂, smoothed by 0.1 eV, has peaks of 5.9 at 4.9 eV, 5.7 at 6.4 eV, 3.4 at 8.8 eV and 2.7 at 10.9 eV.", "The mean indices, the absorption, its onsets and the efficiency are from n and k averaged over the three principal polarisations, whose permittivities are the eigenvalues of the complex tensor. The electronic permittivity is the mean of those eigenvalues in the static limit, and so needn't be the mean index squared.", "Without the coupling, by the same functional and shift, absorption would reach 1 per μm at 4.05 eV, which is 0.26 eV above its band gap of 3.79 eV; the spread between polarisations would be 0.15 eV; the index at 589 nm would be 2.07; the Abbe number would be 17.2; a film's efficiency would be 0.0%.", "HSE06's own gap with the coupling is 3.48 eV, where this spectrum takes 3.66."]}, "run_times": {"this_property": ["HSE06 single point with band energies, 2 runs (18 atoms, 12 k-points): 14 s (bands at 1 k-point) and 37 s (bands at 2 k-points) on 16 vCPUs.", "HSE06 single point with band energies (18 atoms, 12 k-points, bands at 3 k-points): 1.8 min on 16 vCPUs (Intel Xeon).", "r²SCAN single point, 2 runs (18 atoms): 16 s (18 k-points) and 26 s (75 k-points) on 4 vCPUs (Intel Xeon).", "r²SCAN single point with band energies (18 atoms, 18 k-points, bands at 30 k-points): 16 s on 16 vCPUs (Intel Xeon).", "r²SCAN single point with band energies (18 atoms, 18 k-points, bands at 9 k-points): 23 s on 4 vCPUs (Intel Xeon).", "r²SCAN+SOC single point with band energies (18 atoms, 18 k-points, with a search for the band edges over many further k-points): 26 s on 16 vCPUs (Intel Xeon).", "r²SCAN+SOC single point with independent-particle optics (18 atoms, 48 k-points, 1,296-point k-mesh for the optics, 438 bands): 23 min on 16 vCPUs (Intel Xeon).", "r²SCAN single point with independent-particle optics (18 atoms, 48 k-points, 1,296-point k-mesh for the optics, 219 bands): 2.4 min on 16 vCPUs (Intel Xeon).", "r²SCAN single point with independent-particle optics (18 atoms, 48 k-points, 219 bands, k·p interpolation between the k-points): 2.9 min on 4 vCPUs (Intel Xeon).", "Together these used 7.8 vCPU-hours.", "Of these, the runs added for an absorption spectrum with spin–orbit coupling (methods run: r²SCAN, r²SCAN+SOC) used 7.1 vCPU-hours.", "A calculation may also rest on runs that weren't added for it."]}}